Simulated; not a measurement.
{"material": "amorphous Ga₀.₆Ta₀.₄O₁.₆₃N₀.₁₈ on 4H-SiC", "family": "amorphous insulators on GaN and silicon carbide", "design": {"channel": "4H-SiC", "host": "Ga", "guest": "Ta", "share": 0.4, "nitrogen": 0.1}, "what": "one periodic stack of amorphous Ga₀.₆Ta₀.₄O₁.₆₃N₀.₁₈ and 4H-SiC(0001), with two interfaces", "formula": "Ga23Ta15C120H24N8O72Si120", "method": "Quenched from the melt with the learned potential PET-MAD, and partly relaxed in r²SCAN with the channel's inner planes held. The barriers use this stack's line-up, HSE06 edges for the channel, and dielectric-dependent PBE0 edges for the vibrating glass. The channel is two mirrored halves, whose backs are capped with hydrogen and face each other across a gap.", "check_against_measurements": {"summary": "Barriers for holes were compared with 18 photoemission values from three groups, mostly of simple oxides on GaN. A change of insulator within one group's values was 0.63 eV off, against 1.03 eV for predicting no change, but among the metal oxides alone it was hardly better than predicting no change. Barriers for electrons failed the same check (1.6 eV off, no better than no change), and oxynitrides, the interface's own dipole and the other properties are unchecked.", "properties": {"barrier for holes": {"bar": "missed, with an error in a change of 0.63 eV, where 0.5 was allowed and predicting no change gives 1.03", "least_change_taken_as_resolved": "0.65 eV"}}, "failed": {"barrier for electrons": "an error in a change of 1.63 eV, against a bar of 0.50 and 1.60 for predicting no change"}}, "known_limit": "Against 12 measured cases on GaN and SiC, ten of this method's conduction edges were within about 0.8 eV, as often high as low. MgO's was about 3 eV too low, and that of an oxide of Al and Ti 1.5 eV too high. So a change in the barrier for electrons between insulators was no better than predicting none.", "caveats": ["By our own rule, a cell is partly crystallised if its cations' strongest Bragg peak is over half a perfect crystal's. Glassy ones have 0.15 to 0.4 of it, and some lie between.", "The hybrid's gaps of these glasses can miss those of real films by about 2 eV either way. Silica's is 9.9 eV against a measured 8.9 (Afanas'ev and Stesmans, 2000), and MgO's barriers on GaN are 2.3 eV for holes and 0.1 for electrons, against a measured 1.2 and 2.8 (Supardan and colleagues, 2019)."], "quench_ps": 13.8, "partly_crystallised": false, "strongest_bragg_peak_of_the_cations": 0.248, "barriers_ev": {"electrons": 0.071, "holes": 2.043}, "r2scan_gap_at_one_k_point_ev": 2.35, "largest_force_left_ev_angstrom": 0.055, "structure_from_learned_potential": {"lattice_angstrom": [[9.228, 5.328, 0.0], [-9.228, 5.328, 0.0], [0.0, 0.0, 44.763]], "sites_fractional": [["Si", 0.0045, 0.5018, 0.6113], ["Si", 0.1696, 0.8328, 0.6141], ["Si", 0.9987, 0.0002, 0.6126], ["Si", 0.1667, 0.3349, 0.612], ["Si", 0.3377, 0.6672, 0.6121], ["Si", 0.3314, 0.166, 0.6096], ["Si", 0.4989, 0.501, 0.6105], ["Si", 0.6683, 0.8323, 0.6127], ["Si", 0.4949, 0.9988, 0.6146], ["Si", 0.6614, 0.3333, 0.612], ["Si", 0.8351, 0.6672, 0.6127], ["Si", 0.8308, 0.1743, 0.6135], ["C", 0.171, 0.6689, 0.5981], ["C", 0.3315, 0.9983, 0.5982], ["C", 0.1639, 0.1662, 0.598], ["C", 0.3338, 0.5009, 0.5972], ["C", 0.5026, 0.8354, 0.5991], ["C", 0.4987, 0.3351, 0.5969], ["C", 0.6686, 0.6669, 0.5979], ["C", 0.8322, 0.0036, 0.5997], ["C", 0.6614, 0.1661, 0.5989], ["C", 0.8334, 0.4995, 0.599], ["C", 0.0021, 0.8336, 0.5989], ["C", 0.9994, 0.3337, 0.5977], ["Si", 0.1677, 0.6674, 0.5561], ["Si", 0.3328, 0.9989, 0.5562], ["Si", 0.1656, 0.1663, 0.5559], ["Si", 0.3332, 0.5003, 0.5556], ["Si", 0.5005, 0.834, 0.5566], ["Si", 0.5001, 0.3338, 0.5553], ["Si", 0.6672, 0.6669, 0.5559], ["Si", 0.8329, 0.0009, 0.5567], ["Si", 0.6653, 0.1661, 0.5565], ["Si", 0.8333, 0.4999, 0.5563], ["Si", 0.0008, 0.8334, 0.5565], ["Si", 0.9997, 0.3331, 0.556], ["C", 0.1667, 0.5, 0.542], ["C", 0.3333, 0.8333, 0.542], ["C", 0.1667, 1.0, 0.542], ["C", 0.3333, 0.3333, 0.542], ["C", 0.5, 0.6667, 0.542], ["C", 0.5, 0.1667, 0.542], ["C", 0.6667, 0.5, 0.542], ["C", 0.8333, 0.8333, 0.542], ["C", 0.6667, 1.0, 0.542], ["C", 0.8333, 0.3333, 0.542], ["C", 0.0, 0.6667, 0.542], ["C", 0.0, 0.1667, 0.542], ["Si", 0.1667, 0.5, 0.4997], ["Si", 0.3333, 0.8333, 0.4997], ["Si", 0.1667, 1.0, 0.4997], ["Si", 0.3333, 0.3333, 0.4997], ["Si", 0.5, 0.6667, 0.4997], ["Si", 0.5, 0.1667, 0.4997], ["Si", 0.6667, 0.5, 0.4997], ["Si", 0.8333, 0.8333, 0.4997], ["Si", 0.6667, 1.0, 0.4997], ["Si", 0.8333, 0.3333, 0.4997], ["Si", 0.0, 0.6667, 0.4997], ["Si", 0.0, 0.1667, 0.4997], ["C", 0.1667, 0.6667, 0.4856], ["C", 0.3333, 0.0, 0.4856], ["C", 0.1667, 0.1667, 0.4856], ["C", 0.3333, 0.5, 0.4856], ["C", 0.5, 0.8333, 0.4856], ["C", 0.5, 0.3333, 0.4856], ["C", 0.6667, 0.6667, 0.4856], ["C", 0.8333, 0.0, 0.4856], ["C", 0.6667, 0.1667, 0.4856], ["C", 0.8333, 0.5, 0.4856], ["C", 0.0, 0.8333, 0.4856], ["C", 0.0, 0.3333, 0.4856], ["Si", 0.1667, 0.6667, 0.4434], ["Si", 0.3333, 0.0, 0.4434], ["Si", 0.1667, 0.1667, 0.4434], ["Si", 0.3333, 0.5, 0.4434], ["Si", 0.5, 0.8333, 0.4434], ["Si", 0.5, 0.3333, 0.4434], ["Si", 0.6667, 0.6667, 0.4434], ["Si", 0.8333, 0.0, 0.4434], ["Si", 0.6667, 0.1667, 0.4434], ["Si", 0.8333, 0.5, 0.4434], ["Si", 0.0, 0.8333, 0.4434], ["Si", 0.0, 0.3333, 0.4434], ["C", 1.0, 0.5, 0.4295], ["C", 0.1667, 0.8333, 0.4295], ["C", 0.0, 0.0, 0.4295], ["C", 0.1667, 0.3333, 0.4295], ["C", 0.3333, 0.6667, 0.4295], ["C", 0.3333, 0.1667, 0.4295], ["C", 0.5, 0.5, 0.4295], ["C", 0.6667, 0.8333, 0.4295], ["C", 0.5, 1.0, 0.4295], ["C", 0.6667, 0.3333, 0.4295], ["C", 0.8333, 0.6667, 0.4295], ["C", 0.8333, 0.1667, 0.4295], ["Si", 1.0, 0.5, 0.3872], ["Si", 0.1667, 0.8333, 0.3872], ["Si", 0.0, 0.0, 0.3872], ["Si", 0.1667, 0.3333, 0.3872], ["Si", 0.3333, 0.6667, 0.3872], ["Si", 0.3333, 0.1667, 0.3872], ["Si", 0.5, 0.5, 0.3872], ["Si", 0.6667, 0.8333, 0.3872], ["Si", 0.5, 1.0, 0.3872], ["Si", 0.6667, 0.3333, 0.3872], ["Si", 0.8333, 0.6667, 0.3872], ["Si", 0.8333, 0.1667, 0.3872], ["C", 0.1667, 0.6667, 0.3731], ["C", 0.3333, 0.0, 0.3731], ["C", 0.1667, 0.1667, 0.3731], ["C", 0.3333, 0.5, 0.3731], ["C", 0.5, 0.8333, 0.3731], ["C", 0.5, 0.3333, 0.3731], ["C", 0.6667, 0.6667, 0.3731], ["C", 0.8333, 0.0, 0.3731], ["C", 0.6667, 0.1667, 0.3731], ["C", 0.8333, 0.5, 0.3731], ["C", 0.0, 0.8333, 0.3731], ["C", 0.0, 0.3333, 0.3731], ["H", 0.1667, 0.6667, 0.3492], ["H", 0.3333, 0.0, 0.3492], ["H", 0.1667, 0.1667, 0.3492], ["H", 0.3333, 0.5, 0.3492], ["H", 0.5, 0.8333, 0.3492], ["H", 0.5, 0.3333, 0.3492], ["H", 0.6667, 0.6667, 0.3492], ["H", 0.8333, 0.0, 0.3492], ["H", 0.6667, 0.1667, 0.3492], ["H", 0.8333, 0.5, 0.3492], ["H", 0.0, 0.8333, 0.3492], ["H", 0.0, 0.3333, 0.3492], ["Si", 0.0023, 0.5079, 0.9997], ["Si", 0.1677, 0.8365, 0.0041], ["Si", 0.0033, 0.0037, 0.9981], ["Si", 0.1632, 0.3335, 0.9984], ["Si", 0.3307, 0.6714, 0.9999], ["Si", 0.3324, 0.1696, 0.9994], ["Si", 0.5031, 0.5058, 0.9994], ["Si", 0.6662, 0.837, 0.0011], ["Si", 0.5, 0.0046, 0.0009], ["Si", 0.6666, 0.3371, 0.9988], ["Si", 0.8368, 0.6755, 0.9992], ["Si", 0.83, 0.168, 0.0003], ["C", 0.167, 0.6682, 0.0158], ["C", 0.3356, 0.0059, 0.0148], ["C", 0.1663, 0.1691, 0.0133], ["C", 0.3333, 0.5033, 0.0122], ["C", 0.4989, 0.8363, 0.0141], ["C", 0.4998, 0.3373, 0.0134], ["C", 0.6675, 0.6708, 0.0138], ["C", 0.8355, 0.0028, 0.0134], ["C", 0.6661, 0.1705, 0.014], ["C", 0.8339, 0.5046, 0.0128], ["C", 0.001, 0.8391, 0.0147], ["C", 0.9976, 0.3368, 0.0133], ["Si", 0.1665, 0.6661, 0.0571], ["Si", 0.3342, 0.0017, 0.0567], ["Si", 0.1664, 0.1669, 0.0557], ["Si", 0.3332, 0.5003, 0.0555], ["Si", 0.4995, 0.8335, 0.0564], ["Si", 0.4998, 0.3341, 0.0559], ["Si", 0.6668, 0.667, 0.0561], ["Si", 0.8344, 0.0005, 0.056], ["Si", 0.6667, 0.1676, 0.0562], ["Si", 0.8335, 0.5007, 0.0556], ["Si", 0.9996, 0.8346, 0.0565], ["Si", 0.9995, 0.334, 0.0558], ["C", 0.1667, 0.5, 0.0702], ["C", 0.3333, 0.8333, 0.0702], ["C", 0.1667, 1.0, 0.0702], ["C", 0.3333, 0.3333, 0.0702], ["C", 0.5, 0.6667, 0.0702], ["C", 0.5, 0.1667, 0.0702], ["C", 0.6667, 0.5, 0.0702], ["C", 0.8333, 0.8333, 0.0702], ["C", 0.6667, 1.0, 0.0702], ["C", 0.8333, 0.3333, 0.0702], ["C", 0.0, 0.6667, 0.0702], ["C", 0.0, 0.1667, 0.0702], ["Si", 0.1667, 0.5, 0.1125], ["Si", 0.3333, 0.8333, 0.1125], ["Si", 0.1667, 1.0, 0.1125], ["Si", 0.3333, 0.3333, 0.1125], ["Si", 0.5, 0.6667, 0.1125], ["Si", 0.5, 0.1667, 0.1125], ["Si", 0.6667, 0.5, 0.1125], ["Si", 0.8333, 0.8333, 0.1125], ["Si", 0.6667, 1.0, 0.1125], ["Si", 0.8333, 0.3333, 0.1125], ["Si", 0.0, 0.6667, 0.1125], ["Si", 0.0, 0.1667, 0.1125], ["C", 0.1667, 0.6667, 0.1266], ["C", 0.3333, 0.0, 0.1266], ["C", 0.1667, 0.1667, 0.1266], ["C", 0.3333, 0.5, 0.1266], ["C", 0.5, 0.8333, 0.1266], ["C", 0.5, 0.3333, 0.1266], ["C", 0.6667, 0.6667, 0.1266], ["C", 0.8333, 0.0, 0.1266], ["C", 0.6667, 0.1667, 0.1266], ["C", 0.8333, 0.5, 0.1266], ["C", 0.0, 0.8333, 0.1266], ["C", 0.0, 0.3333, 0.1266], ["Si", 0.1667, 0.6667, 0.1688], ["Si", 0.3333, 0.0, 0.1688], ["Si", 0.1667, 0.1667, 0.1688], ["Si", 0.3333, 0.5, 0.1688], ["Si", 0.5, 0.8333, 0.1688], ["Si", 0.5, 0.3333, 0.1688], ["Si", 0.6667, 0.6667, 0.1688], ["Si", 0.8333, 0.0, 0.1688], ["Si", 0.6667, 0.1667, 0.1688], ["Si", 0.8333, 0.5, 0.1688], ["Si", 0.0, 0.8333, 0.1688], ["Si", 0.0, 0.3333, 0.1688], ["C", 1.0, 0.5, 0.1827], ["C", 0.1667, 0.8333, 0.1827], ["C", 0.0, 0.0, 0.1827], ["C", 0.1667, 0.3333, 0.1827], ["C", 0.3333, 0.6667, 0.1827], ["C", 0.3333, 0.1667, 0.1827], ["C", 0.5, 0.5, 0.1827], ["C", 0.6667, 0.8333, 0.1827], ["C", 0.5, 1.0, 0.1827], ["C", 0.6667, 0.3333, 0.1827], ["C", 0.8333, 0.6667, 0.1827], ["C", 0.8333, 0.1667, 0.1827], ["Si", 1.0, 0.5, 0.225], ["Si", 0.1667, 0.8333, 0.225], ["Si", 0.0, 0.0, 0.225], ["Si", 0.1667, 0.3333, 0.225], ["Si", 0.3333, 0.6667, 0.225], ["Si", 0.3333, 0.1667, 0.225], ["Si", 0.5, 0.5, 0.225], ["Si", 0.6667, 0.8333, 0.225], ["Si", 0.5, 1.0, 0.225], ["Si", 0.6667, 0.3333, 0.225], ["Si", 0.8333, 0.6667, 0.225], ["Si", 0.8333, 0.1667, 0.225], ["C", 0.1667, 0.6667, 0.2391], ["C", 0.3333, 0.0, 0.2391], ["C", 0.1667, 0.1667, 0.2391], ["C", 0.3333, 0.5, 0.2391], ["C", 0.5, 0.8333, 0.2391], ["C", 0.5, 0.3333, 0.2391], ["C", 0.6667, 0.6667, 0.2391], ["C", 0.8333, 0.0, 0.2391], ["C", 0.6667, 0.1667, 0.2391], ["C", 0.8333, 0.5, 0.2391], ["C", 0.0, 0.8333, 0.2391], ["C", 0.0, 0.3333, 0.2391], ["H", 0.1667, 0.6667, 0.263], ["H", 0.3333, 0.0, 0.263], ["H", 0.1667, 0.1667, 0.263], ["H", 0.3333, 0.5, 0.263], ["H", 0.5, 0.8333, 0.263], ["H", 0.5, 0.3333, 0.263], ["H", 0.6667, 0.6667, 0.263], ["H", 0.8333, 0.0, 0.263], ["H", 0.6667, 0.1667, 0.263], ["H", 0.8333, 0.5, 0.263], ["H", 0.0, 0.8333, 0.263], ["H", 0.0, 0.3333, 0.263], ["O", 0.8216, 0.204, 0.6491], ["Ta", 0.0415, 0.2353, 0.8306], ["O", 0.0769, 0.4251, 0.831], ["O", 0.8971, 0.3301, 0.7528], ["O", 0.4589, 0.3519, 0.9068], ["N", 0.1709, 0.8467, 0.916], ["O", 0.0587, 0.3478, 0.7017], ["Ga", 0.6922, 0.6945, 0.9428], ["O", 0.0635, 0.6676, 0.7483], ["Ga", 0.0975, 0.2052, 0.7099], ["N", 0.3994, 0.2731, 0.7565], ["N", 0.8482, 0.6994, 0.9615], ["Ga", 0.1095, 0.9907, 0.9272], ["O", 0.7483, 0.4042, 0.8562], ["N", 0.1466, 0.3308, 0.9609], ["N", 0.5422, 0.7869, 0.8042], ["O", 0.958, 0.8994, 0.8992], ["Ga", 0.6507, 0.9821, 0.9401], ["O", 0.0741, 0.1576, 0.7515], ["Ta", 0.1315, 0.6403, 0.8352], ["Ta", 0.7381, 0.2654, 0.6812], ["O", 0.1275, 0.8361, 0.8391], ["O", 0.8614, 0.8672, 0.8392], ["Ga", 0.9803, 0.1847, 0.9391], ["O", 0.3187, 0.9636, 0.7161], ["Ga", 0.2201, 0.1506, 0.7732], ["O", 0.3149, 0.6774, 0.9625], ["O", 0.3913, 0.8175, 0.7532], ["Ta", 0.293, 0.3581, 0.8957], ["O", 0.6615, 0.7427, 0.9056], ["O", 0.151, 0.1806, 0.9119], ["Ga", 0.2379, 0.8756, 0.8759], ["O", 0.6936, 0.7681, 0.7032], ["O", 0.8123, 0.1491, 0.9635], ["O", 0.2825, 0.2498, 0.6982], ["O", 0.2384, 0.3113, 0.8553], ["O", 0.9945, 0.3536, 0.9147], ["O", 0.455, 0.5595, 0.8663], ["O", 0.5513, 0.4967, 0.7004], ["O", 0.6793, 0.221, 0.8943], ["Ta", 0.048, 0.5024, 0.7305], ["Ta", 0.8666, 0.8461, 0.6792], ["Ga", 0.4968, 0.8722, 0.8357], ["O", 0.0223, 0.5354, 0.9624], ["O", 0.4782, 0.9916, 0.6507], ["O", 0.4791, 0.8648, 0.9169], ["Ta", 0.4518, 0.4661, 0.8308], ["O", 0.0221, 0.5551, 0.8717], ["Ga", 0.9782, 0.6242, 0.6763], ["O", 0.5634, 0.1024, 0.7554], ["O", 0.9347, 0.1294, 0.8625], ["O", 0.9462, 0.6055, 0.8126], ["O", 0.9711, 0.775, 0.6974], ["O", 0.9387, 0.0114, 0.7074], ["Ga", 0.8948, 0.9837, 0.75], ["Ta", 0.5142, 0.6678, 0.6812], ["O", 0.9848, 0.9864, 0.649], ["O", 0.2948, 0.5299, 0.91], ["Ta", 0.5494, 0.1943, 0.8619], ["Ga", 0.4443, 0.152, 0.7339], ["O", 0.6231, 0.8728, 0.865], ["Ga", 0.2252, 0.8457, 0.7502], ["O", 0.6542, 0.3306, 0.9624], ["O", 0.8453, 0.6741, 0.6495], ["O", 0.5635, 0.0737, 0.8345], ["O", 0.5406, 0.2382, 0.6981], ["O", 0.0122, 0.0182, 0.9605], ["O", 0.1746, 0.8216, 0.6509], ["Ga", 0.3312, 0.8581, 0.6781], ["O", 0.0209, 0.5115, 0.6475], ["Ta", 0.8171, 0.9228, 0.8803], ["O", 0.6579, 0.8332, 0.9638], ["Ta", 0.7568, 0.1881, 0.7746], ["O", 0.4983, 0.9973, 0.9637], ["N", 0.6478, 0.581, 0.8138], ["O", 0.3706, 0.0735, 0.8778], ["O", 0.3378, 0.1721, 0.9624], ["N", 0.321, 0.7609, 0.8594], ["O", 0.8524, 0.5319, 0.9173], ["Ga", 0.7178, 0.7867, 0.8081], ["O", 0.3403, 0.1798, 0.6456], ["O", 0.706, 0.3205, 0.7935], ["O", 0.1805, 0.9559, 0.777], ["O", 0.3502, 0.6628, 0.649], ["O", 0.1202, 0.1214, 0.8105], ["Ta", 0.3822, 0.657, 0.7764], ["O", 0.2341, 0.6755, 0.7999], ["Ga", 0.3276, 0.8541, 0.942], ["Ta", 0.8711, 0.4056, 0.8942], ["O", 0.874, 0.1673, 0.8043], ["O", 0.6971, 0.113, 0.7059], ["O", 0.3311, 0.4651, 0.8014], ["O", 0.3403, 0.529, 0.6975], ["O", 0.159, 0.6415, 0.6949], ["Ga", 0.5649, 0.9504, 0.7295], ["O", 0.4792, 0.8237, 0.6963], ["O", 0.7318, 0.0014, 0.7555], ["O", 0.1708, 0.8349, 0.9682], ["O", 0.8801, 0.8635, 0.7817], ["N", 0.8684, 0.443, 0.6992], ["Ga", 0.4651, 0.7221, 0.8895], ["O", 0.4894, 0.3089, 0.8367], ["O", 0.5234, 0.513, 0.9616], ["O", 0.173, 0.3456, 0.6477], ["O", 0.8152, 0.0418, 0.915], ["O", 0.6418, 0.3338, 0.6488], ["O", 0.6728, 0.8095, 0.6493], ["Ga", 0.4379, 0.44, 0.7352], ["Ta", 0.4503, 0.3228, 0.6746], ["Ga", 0.1666, 0.4967, 0.9435], ["O", 0.4961, 0.4996, 0.6478], ["Ga", 0.1756, 0.4894, 0.6717], ["O", 0.5015, 0.6134, 0.7527], ["Ta", 0.7538, 0.4794, 0.8179], ["Ga", 0.9973, 0.6874, 0.9413], ["O", 0.2039, 0.5111, 0.7514], ["Ga", 0.4984, 0.3308, 0.9462], ["Ga", 0.0362, 0.9078, 0.8123]]}, "structure_after_r2scan": {"lattice_angstrom": [[9.228, 5.328, 0.0], [-9.228, 5.328, 0.0], [0.0, 0.0, 44.763]], "sites_fractional": [["Si", 0.004, 0.4995, 0.6112], ["Si", 0.1709, 0.8306, 0.614], ["Si", 0.9989, 0.9974, 0.6127], ["Si", 0.1667, 0.3323, 0.6117], ["Si", 0.337, 0.6652, 0.6118], ["Si", 0.3312, 0.1638, 0.6098], ["Si", 0.4991, 0.4983, 0.6105], ["Si", 0.6681, 0.8294, 0.6127], ["Si", 0.4977, 0.9981, 0.6141], ["Si", 0.6625, 0.331, 0.6119], ["Si", 0.835, 0.6648, 0.6123], ["Si", 0.8319, 0.1712, 0.613], ["C", 0.1703, 0.6666, 0.598], ["C", 0.3328, 0.9972, 0.5983], ["C", 0.1639, 0.1639, 0.5981], ["C", 0.3341, 0.4991, 0.5974], ["C", 0.5028, 0.8335, 0.5992], ["C", 0.4991, 0.3327, 0.5972], ["C", 0.6683, 0.6645, 0.598], ["C", 0.8325, 0.001, 0.5998], ["C", 0.6633, 0.1649, 0.5987], ["C", 0.8333, 0.4976, 0.599], ["C", 0.0026, 0.8317, 0.5991], ["C", 1.0, 0.332, 0.5977], ["Si", 0.1677, 0.667, 0.556], ["Si", 0.3329, 0.9988, 0.5562], ["Si", 0.1654, 0.1658, 0.5559], ["Si", 0.3333, 0.5, 0.5556], ["Si", 0.5007, 0.8337, 0.5565], ["Si", 0.5001, 0.3334, 0.5554], ["Si", 0.667, 0.6663, 0.5559], ["Si", 0.8329, 0.0004, 0.5567], ["Si", 0.6656, 0.1659, 0.5564], ["Si", 0.8332, 0.4994, 0.5562], ["Si", 0.0011, 0.8331, 0.5565], ["Si", 0.9998, 0.3329, 0.5559], ["C", 0.1667, 0.5, 0.542], ["C", 0.3333, 0.8333, 0.542], ["C", 0.1667, 1.0, 0.542], ["C", 0.3333, 0.3333, 0.542], ["C", 0.5, 0.6667, 0.542], ["C", 0.5, 0.1667, 0.542], ["C", 0.6667, 0.5, 0.542], ["C", 0.8333, 0.8333, 0.542], ["C", 0.6667, 1.0, 0.542], ["C", 0.8333, 0.3333, 0.542], ["C", 0.0, 0.6667, 0.542], ["C", 0.0, 0.1667, 0.542], ["Si", 0.1667, 0.5, 0.4997], ["Si", 0.3333, 0.8333, 0.4997], ["Si", 0.1667, 1.0, 0.4997], ["Si", 0.3333, 0.3333, 0.4997], ["Si", 0.5, 0.6667, 0.4997], ["Si", 0.5, 0.1667, 0.4997], ["Si", 0.6667, 0.5, 0.4997], ["Si", 0.8333, 0.8333, 0.4997], ["Si", 0.6667, 1.0, 0.4997], ["Si", 0.8333, 0.3333, 0.4997], ["Si", 0.0, 0.6667, 0.4997], ["Si", 0.0, 0.1667, 0.4997], ["C", 0.1667, 0.6667, 0.4856], ["C", 0.3333, 0.0, 0.4856], ["C", 0.1667, 0.1667, 0.4856], ["C", 0.3333, 0.5, 0.4856], ["C", 0.5, 0.8333, 0.4856], ["C", 0.5, 0.3333, 0.4856], ["C", 0.6667, 0.6667, 0.4856], ["C", 0.8333, 0.0, 0.4856], ["C", 0.6667, 0.1667, 0.4856], ["C", 0.8333, 0.5, 0.4856], ["C", 0.0, 0.8333, 0.4856], ["C", 0.0, 0.3333, 0.4856], ["Si", 0.1667, 0.6667, 0.4434], ["Si", 0.3333, 0.0, 0.4434], ["Si", 0.1667, 0.1667, 0.4434], ["Si", 0.3333, 0.5, 0.4434], ["Si", 0.5, 0.8333, 0.4434], ["Si", 0.5, 0.3333, 0.4434], ["Si", 0.6667, 0.6667, 0.4434], ["Si", 0.8333, 0.0, 0.4434], ["Si", 0.6667, 0.1667, 0.4434], ["Si", 0.8333, 0.5, 0.4434], ["Si", 0.0, 0.8333, 0.4434], ["Si", 0.0, 0.3333, 0.4434], ["C", 1.0, 0.5, 0.4295], ["C", 0.1667, 0.8333, 0.4295], ["C", 0.0, 0.0, 0.4295], ["C", 0.1667, 0.3333, 0.4295], ["C", 0.3333, 0.6667, 0.4295], ["C", 0.3333, 0.1667, 0.4295], ["C", 0.5, 0.5, 0.4295], ["C", 0.6667, 0.8333, 0.4295], ["C", 0.5, 1.0, 0.4295], ["C", 0.6667, 0.3333, 0.4295], ["C", 0.8333, 0.6667, 0.4295], ["C", 0.8333, 0.1667, 0.4295], ["Si", 1.0, 0.5, 0.3872], ["Si", 0.1667, 0.8333, 0.3872], ["Si", 0.0, 0.0, 0.3872], ["Si", 0.1667, 0.3333, 0.3872], ["Si", 0.3333, 0.6667, 0.3872], ["Si", 0.3333, 0.1667, 0.3872], ["Si", 0.5, 0.5, 0.3872], ["Si", 0.6667, 0.8333, 0.3872], ["Si", 0.5, 1.0, 0.3872], ["Si", 0.6667, 0.3333, 0.3872], ["Si", 0.8333, 0.6667, 0.3872], ["Si", 0.8333, 0.1667, 0.3872], ["C", 0.1667, 0.6667, 0.3731], ["C", 0.3333, 0.0, 0.3731], ["C", 0.1667, 0.1667, 0.3731], ["C", 0.3333, 0.5, 0.3731], ["C", 0.5, 0.8333, 0.3731], ["C", 0.5, 0.3333, 0.3731], ["C", 0.6667, 0.6667, 0.3731], ["C", 0.8333, 0.0, 0.3731], ["C", 0.6667, 0.1667, 0.3731], ["C", 0.8333, 0.5, 0.3731], ["C", 0.0, 0.8333, 0.3731], ["C", 0.0, 0.3333, 0.3731], ["H", 0.1667, 0.6667, 0.3492], ["H", 0.3333, 0.0, 0.3492], ["H", 0.1667, 0.1667, 0.3492], ["H", 0.3333, 0.5, 0.3492], ["H", 0.5, 0.8333, 0.3492], ["H", 0.5, 0.3333, 0.3492], ["H", 0.6667, 0.6667, 0.3492], ["H", 0.8333, 0.0, 0.3492], ["H", 0.6667, 0.1667, 0.3492], ["H", 0.8333, 0.5, 0.3492], ["H", 0.0, 0.8333, 0.3492], ["H", 0.0, 0.3333, 0.3492], ["Si", 0.0013, 0.5045, 0.9999], ["Si", 0.1668, 0.8343, 0.0037], ["Si", 0.0022, 0.0003, 0.9985], ["Si", 0.162, 0.3294, 0.9985], ["Si", 0.3292, 0.6677, 0.0], ["Si", 0.332, 0.1665, 0.9998], ["Si", 0.5018, 0.5025, 0.9997], ["Si", 0.665, 0.8338, 0.001], ["Si", 0.4985, 0.0012, 0.0007], ["Si", 0.6659, 0.3339, 0.9992], ["Si", 0.836, 0.6716, 0.9992], ["Si", 0.8284, 0.1643, 0.0001], ["C", 0.166, 0.6662, 0.0157], ["C", 0.3346, 0.0027, 0.0148], ["C", 0.1656, 0.166, 0.0136], ["C", 0.3321, 0.5002, 0.0122], ["C", 0.498, 0.8334, 0.014], ["C", 0.4993, 0.3349, 0.0137], ["C", 0.6668, 0.6681, 0.0138], ["C", 0.8344, 0.9999, 0.0135], ["C", 0.665, 0.1673, 0.0139], ["C", 0.8332, 0.5016, 0.013], ["C", 0.0, 0.8358, 0.0147], ["C", 0.9967, 0.3337, 0.0132], ["Si", 0.1664, 0.6659, 0.057], ["Si", 0.334, 0.0011, 0.0567], ["Si", 0.1663, 0.1663, 0.0558], ["Si", 0.333, 0.4998, 0.0555], ["Si", 0.4992, 0.833, 0.0563], ["Si", 0.4997, 0.3336, 0.056], ["Si", 0.6668, 0.6667, 0.0561], ["Si", 0.8342, 0.9999, 0.056], ["Si", 0.6664, 0.167, 0.0562], ["Si", 0.8335, 0.5001, 0.0557], ["Si", 0.9995, 0.8341, 0.0565], ["Si", 0.999, 0.3334, 0.0557], ["C", 0.1667, 0.5, 0.0702], ["C", 0.3333, 0.8333, 0.0702], ["C", 0.1667, 1.0, 0.0702], ["C", 0.3333, 0.3333, 0.0702], ["C", 0.5, 0.6667, 0.0702], ["C", 0.5, 0.1667, 0.0702], ["C", 0.6667, 0.5, 0.0702], ["C", 0.8333, 0.8333, 0.0702], ["C", 0.6667, 1.0, 0.0702], ["C", 0.8333, 0.3333, 0.0702], ["C", 0.0, 0.6667, 0.0702], ["C", 0.0, 0.1667, 0.0702], ["Si", 0.1667, 0.5, 0.1125], ["Si", 0.3333, 0.8333, 0.1125], ["Si", 0.1667, 1.0, 0.1125], ["Si", 0.3333, 0.3333, 0.1125], ["Si", 0.5, 0.6667, 0.1125], ["Si", 0.5, 0.1667, 0.1125], ["Si", 0.6667, 0.5, 0.1125], ["Si", 0.8333, 0.8333, 0.1125], ["Si", 0.6667, 1.0, 0.1125], ["Si", 0.8333, 0.3333, 0.1125], ["Si", 0.0, 0.6667, 0.1125], ["Si", 0.0, 0.1667, 0.1125], ["C", 0.1667, 0.6667, 0.1266], ["C", 0.3333, 0.0, 0.1266], ["C", 0.1667, 0.1667, 0.1266], ["C", 0.3333, 0.5, 0.1266], ["C", 0.5, 0.8333, 0.1266], ["C", 0.5, 0.3333, 0.1266], ["C", 0.6667, 0.6667, 0.1266], ["C", 0.8333, 0.0, 0.1266], ["C", 0.6667, 0.1667, 0.1266], ["C", 0.8333, 0.5, 0.1266], ["C", 0.0, 0.8333, 0.1266], ["C", 0.0, 0.3333, 0.1266], ["Si", 0.1667, 0.6667, 0.1688], ["Si", 0.3333, 0.0, 0.1688], ["Si", 0.1667, 0.1667, 0.1688], ["Si", 0.3333, 0.5, 0.1688], ["Si", 0.5, 0.8333, 0.1688], ["Si", 0.5, 0.3333, 0.1688], ["Si", 0.6667, 0.6667, 0.1688], ["Si", 0.8333, 0.0, 0.1688], ["Si", 0.6667, 0.1667, 0.1688], ["Si", 0.8333, 0.5, 0.1688], ["Si", 0.0, 0.8333, 0.1688], ["Si", 0.0, 0.3333, 0.1688], ["C", 1.0, 0.5, 0.1827], ["C", 0.1667, 0.8333, 0.1827], ["C", 0.0, 0.0, 0.1827], ["C", 0.1667, 0.3333, 0.1827], ["C", 0.3333, 0.6667, 0.1827], ["C", 0.3333, 0.1667, 0.1827], ["C", 0.5, 0.5, 0.1827], ["C", 0.6667, 0.8333, 0.1827], ["C", 0.5, 1.0, 0.1827], ["C", 0.6667, 0.3333, 0.1827], ["C", 0.8333, 0.6667, 0.1827], ["C", 0.8333, 0.1667, 0.1827], ["Si", 1.0, 0.5, 0.225], ["Si", 0.1667, 0.8333, 0.225], ["Si", 0.0, 0.0, 0.225], ["Si", 0.1667, 0.3333, 0.225], ["Si", 0.3333, 0.6667, 0.225], ["Si", 0.3333, 0.1667, 0.225], ["Si", 0.5, 0.5, 0.225], ["Si", 0.6667, 0.8333, 0.225], ["Si", 0.5, 1.0, 0.225], ["Si", 0.6667, 0.3333, 0.225], ["Si", 0.8333, 0.6667, 0.225], ["Si", 0.8333, 0.1667, 0.225], ["C", 0.1667, 0.6667, 0.2391], ["C", 0.3333, 0.0, 0.2391], ["C", 0.1667, 0.1667, 0.2391], ["C", 0.3333, 0.5, 0.2391], ["C", 0.5, 0.8333, 0.2391], ["C", 0.5, 0.3333, 0.2391], ["C", 0.6667, 0.6667, 0.2391], ["C", 0.8333, 0.0, 0.2391], ["C", 0.6667, 0.1667, 0.2391], ["C", 0.8333, 0.5, 0.2391], ["C", 0.0, 0.8333, 0.2391], ["C", 0.0, 0.3333, 0.2391], ["H", 0.1667, 0.6667, 0.263], ["H", 0.3333, 0.0, 0.263], ["H", 0.1667, 0.1667, 0.263], ["H", 0.3333, 0.5, 0.263], ["H", 0.5, 0.8333, 0.263], ["H", 0.5, 0.3333, 0.263], ["H", 0.6667, 0.6667, 0.263], ["H", 0.8333, 0.0, 0.263], ["H", 0.6667, 0.1667, 0.263], ["H", 0.8333, 0.5, 0.263], ["H", 0.0, 0.8333, 0.263], ["H", 0.0, 0.3333, 0.263], ["O", 0.824, 0.1967, 0.6489], ["Ta", 0.0439, 0.2142, 0.8308], ["O", 0.0776, 0.4041, 0.8322], ["O", 0.8976, 0.3099, 0.7528], ["O", 0.4552, 0.3411, 0.9074], ["N", 0.1632, 0.8297, 0.9156], ["O", 0.0612, 0.3346, 0.7022], ["Ga", 0.6882, 0.6861, 0.9434], ["O", 0.0627, 0.6489, 0.7487], ["Ga", 0.1021, 0.1936, 0.7109], ["N", 0.4074, 0.2514, 0.7573], ["N", 0.8457, 0.6913, 0.9613], ["Ga", 0.102, 0.9747, 0.9272], ["O", 0.749, 0.374, 0.8559], ["N", 0.1453, 0.3219, 0.9609], ["N", 0.532, 0.7515, 0.8061], ["O", 0.9454, 0.8772, 0.9008], ["Ga", 0.647, 0.9753, 0.9398], ["O", 0.08, 0.1408, 0.7524], ["Ta", 0.1246, 0.6136, 0.8356], ["Ta", 0.7344, 0.2492, 0.6806], ["O", 0.1198, 0.8124, 0.8387], ["O", 0.8555, 0.8492, 0.84], ["Ga", 0.9773, 0.172, 0.9397], ["O", 0.3209, 0.9454, 0.7157], ["Ga", 0.2261, 0.1324, 0.7739], ["O", 0.3111, 0.6695, 0.9627], ["O", 0.391, 0.7943, 0.7534], ["Ta", 0.2889, 0.3449, 0.8961], ["O", 0.6526, 0.726, 0.9059], ["O", 0.1478, 0.1654, 0.9121], ["Ga", 0.2304, 0.8563, 0.8754], ["O", 0.6959, 0.7581, 0.7032], ["O", 0.8097, 0.1419, 0.9634], ["O", 0.2887, 0.2435, 0.6997], ["O", 0.2394, 0.2911, 0.8557], ["O", 0.9883, 0.3381, 0.9156], ["O", 0.447, 0.5429, 0.8665], ["O", 0.5545, 0.4864, 0.701], ["O", 0.6674, 0.2031, 0.8964], ["Ta", 0.0434, 0.4835, 0.7299], ["Ta", 0.8681, 0.8363, 0.6786], ["Ga", 0.4884, 0.8477, 0.8358], ["O", 0.0201, 0.5286, 0.9624], ["O", 0.488, 0.9945, 0.6506], ["O", 0.4743, 0.8537, 0.9171], ["Ta", 0.452, 0.4534, 0.8309], ["O", 0.0191, 0.5344, 0.8728], ["Ga", 0.974, 0.6089, 0.6769], ["O", 0.5637, 0.0784, 0.7551], ["O", 0.9351, 0.1119, 0.8627], ["O", 0.9403, 0.5741, 0.8135], ["O", 0.9702, 0.7613, 0.6972], ["O", 0.945, 0.9987, 0.7081], ["Ga", 0.9008, 0.966, 0.7501], ["Ta", 0.5172, 0.6574, 0.6808], ["O", 0.9846, 0.9805, 0.6492], ["O", 0.2893, 0.5174, 0.9102], ["Ta", 0.5423, 0.173, 0.8629], ["Ga", 0.4462, 0.13, 0.7335], ["O", 0.6173, 0.8565, 0.8656], ["Ga", 0.2261, 0.826, 0.7493], ["O", 0.6547, 0.3278, 0.9628], ["O", 0.8427, 0.6681, 0.6495], ["O", 0.5557, 0.0506, 0.8361], ["O", 0.5397, 0.225, 0.6982], ["O", 0.0092, 0.0108, 0.9608], ["O", 0.1808, 0.8189, 0.6508], ["Ga", 0.3404, 0.851, 0.6755], ["O", 0.0184, 0.5054, 0.6476], ["Ta", 0.8097, 0.905, 0.8806], ["O", 0.6557, 0.8272, 0.9638], ["Ta", 0.7583, 0.1662, 0.7742], ["O", 0.4953, 0.9912, 0.9635], ["N", 0.6496, 0.561, 0.8141], ["O", 0.3595, 0.0558, 0.8776], ["O", 0.3387, 0.1694, 0.963], ["N", 0.3143, 0.7424, 0.8601], ["O", 0.8465, 0.5191, 0.9166], ["Ga", 0.7155, 0.7648, 0.8085], ["O", 0.3381, 0.175, 0.646], ["O", 0.7009, 0.2939, 0.7928], ["O", 0.1827, 0.9361, 0.7766], ["O", 0.3476, 0.6624, 0.6491], ["O", 0.1222, 0.0996, 0.8111], ["Ta", 0.3734, 0.629, 0.7754], ["O", 0.2344, 0.6504, 0.8013], ["Ga", 0.3234, 0.8446, 0.942], ["Ta", 0.8634, 0.3872, 0.8951], ["O", 0.8761, 0.1483, 0.8045], ["O", 0.6988, 0.0995, 0.7057], ["O", 0.3254, 0.4359, 0.8011], ["O", 0.3422, 0.5234, 0.6961], ["O", 0.153, 0.6224, 0.6956], ["Ga", 0.5694, 0.9334, 0.729], ["O", 0.4811, 0.814, 0.6957], ["O", 0.7349, 0.9803, 0.7552], ["O", 0.1693, 0.8328, 0.9678], ["O", 0.8812, 0.8448, 0.7822], ["N", 0.8638, 0.4268, 0.6999], ["Ga", 0.4582, 0.7075, 0.8903], ["O", 0.4966, 0.2992, 0.8374], ["O", 0.5212, 0.5071, 0.9619], ["O", 0.1728, 0.3394, 0.6475], ["O", 0.8113, 0.0286, 0.9149], ["O", 0.6425, 0.327, 0.6491], ["O", 0.6722, 0.8038, 0.6494], ["Ga", 0.4565, 0.4216, 0.7372], ["Ta", 0.4526, 0.3142, 0.6747], ["Ga", 0.163, 0.4869, 0.9437], ["O", 0.4972, 0.4941, 0.6482], ["Ga", 0.1762, 0.4807, 0.6716], ["O", 0.5036, 0.5917, 0.7539], ["Ta", 0.7463, 0.4496, 0.818], ["Ga", 0.9902, 0.6748, 0.9406], ["O", 0.2005, 0.4902, 0.7519], ["Ga", 0.4984, 0.3259, 0.9467], ["Ga", 0.0357, 0.8879, 0.8118]]}, "definitions": "The barrier for holes is the channel's valence edge less the insulator's, and that for electrons is the insulator's conduction edge less the channel's. By our own rule, the glass's valence edge passes over one filled level for every 20 anions, which in oxides usually puts it 0.2 to 0.7 eV under the highest, and with nitrogen can put it further. Its conduction edge passes over up to as many empty levels that are spread over fewer than ten atoms.", "run_times": ["r²SCAN and HSE06 on the channel's crystal (8 atoms): 8 s on 16 vCPUs (Intel Xeon).", "melt, quench and vibrations of the glass with PET-MAD, 6 runs (112 atoms): 1,549 to 3,136 s each on 4 vCPUs (AMD EPYC).", "r²SCAN relaxation of the glass in the DFT code, 6 runs (112 atoms): 292 to 611 s each on 16 vCPUs (Intel Xeon).", "levels of the glass in the DFT code, once with HSE06 and twice with dielectric-dependent PBE0, 6 runs (112 atoms): 520 to 586 s each on 16 vCPUs (Intel Xeon).", "melt and quench of the insulator on the channel with PET-MAD, 10 runs (286 atoms): 770 to 1,953 s each on 16 vCPUs (AMD EPYC, Intel Xeon).", "r²SCAN relaxation of the stack in the DFT code, 10 runs (382 atoms): 213 to 625 s each on 16 vCPUs (Intel Xeon)."]}